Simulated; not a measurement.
{"step": "Me-amd* + O* → CH3NC(CH3)NCH2* + OH*", "abbreviations": {"Me-amd": "N,N'-dimethylacetamidinate, C4H9N2"}, "face": "Cu(111)", "about": "Part of a network of reactions for the thermal atomic layer deposition of Cu on itself. The slab was cut from the crystal at rev-vdW-DF2's lattice (a = 3.608 Å), and is 6.2 Å thick, with its lowest 50% of atoms held. In rev-vdW-DF2's tests of this slab with Cl, CO and an adatom, a finer k-mesh than the energies' moved an energy of adsorption by up to 0.02 eV (1.4%), a wider cell (where the site was the same) by 0.03 eV (2.2%), and more held layers by 0.04 eV (3.0%), where the percentages are of those energies' mean size.", "method": "Plane-wave PAW DFT in our DFT code. rev-vdW-DF2 made the structures and vibrations, from starts that learned potentials proposed, and r²SCAN+rVV10, optB88-vdW and RPBE are single points on those structures. optB88-vdW is close kin to rev-vdW-DF2, so their agreement shows little, and RPBE has no dispersion, so it binds large fragments too weakly. A star marks what is adsorbed. Each fragment is alone in its cell on a clean face, where a film that grows is crowded and rough. Energies are electronic, with no zero-point energy unless they say so. The slab is Cu64, with its lowest 32 atoms held, in a cell of 0.90 nm² by 25 Å, with a dipole correction. Its k-mesh is 2×2 shifted for structures and 4×4 shifted for energies, which are extrapolated from a Gaussian smearing of 0.2 eV. Each energy had a search for lower electronic states. rev-vdW-DF2's also tested for a magnet, and the other methods have spin only where it found one. Wavenumbers are with the slab held still, so by the reduced mass the stretch of a bond to one of its atoms is too low, by up to about half where that atom is much the lighter. Reactants and products are each at their lowest found, and apart, from runs that aren't among those timed here. Atoms count as bonded within 1.22 times the sum of their covalent radii plus 0.1 Å, and hollows of different stacking aren't told apart.", "search": "The learned potential PET-MAD began 18 scans and 40 guesses with the bonds half made, and refined the lowest, which it also tried at 24 other places. Another learned potential climbed from 32 copies of the lowest tops. DFT tried 3 of the lowest paths, and a lower one may exist. Moves between sites and conformers are taken to be faster than the step. One calculator jumped between all these structures, which is the likely cause of any warning on its trajectory's energy.", "known_errors": ["Against 15 barriers of small molecules on Ru, Rh, Ir and NiAl, derived from measurements (three are those of functionals that match molecular beams, one of them RPBE), the mean absolute error was 0.41 eV (46% of the mean size) in rev-vdW-DF2, 0.50 (55%) in r²SCAN+rVV10, 0.35 (39%) in optB88-vdW and 0.16 (18%) in RPBE. On average rev-vdW-DF2 put the 7 from the gas 0.56 eV (77%) too low, the 5 splittings on the surface 0.29 eV (31%) too low and the 3 recombinations 0.28 eV (22%) too high. In rev-vdW-DF2, 29 differences between them of over 0.2 eV (0.87 on average) were 58% off, and 86% had the right sign. So rev-vdW-DF2 missed our pass mark (0.2 eV and 25%, with differences under 50% off and 85% right in sign). RPBE met it. Trends between faces are barely tested. No measured case had a halogen, a precursor or a large ligand, or was on Mo or a silicide.", "A random 162 steps were searched again on PET-MAD alone, about three times as hard and from another seed. In rev-vdW-DF2 its top was over 0.1 eV lower (about 14% of a typical barrier) in 24, and that much higher in 11. Only 10 of the lower ones were converged saddles that lead to the products, and those were at most 0.5 eV lower.", "As a test of the program alone, VASP made r²SCAN+rVV10 single points on the same structures for 1099 steps of smaller fragments without spin. Its barriers differed from our DFT code's by a mean 0.004 eV (0.6% of their mean size), and by at most 0.03."], "outcome": "The top is a saddle that was converged on DFT's forces, with a negative curvature along its mode. DFT relaxations from its two sides gave the structures before and after it. Those could stop at 0.05 eV/Å, so either may be a shelf and no true minimum.", "top_above_the_reactants_eV": {"rev-vdW-DF2": 0.86, "r²SCAN+rVV10": 0.98, "optB88-vdW": 0.91, "RPBE": 0.97, "range": "0.12 eV, 13% of their mean size (0.12 eV without RPBE)"}, "reaction_energy_eV": {"rev-vdW-DF2": 0.05, "r²SCAN+rVV10": -0.04, "optB88-vdW": 0.12, "RPBE": 0.27, "range": "0.31 eV, 258% of their mean size (0.16 eV without RPBE)", "signs": "differ"}, "rates": {"about": "By transition-state theory, at kT/h over the highest in free energy of the top and the two sides, with no tunnelling, diffusion or count of equivalent paths. Where two fragments meet, a constant is per site, and is to be multiplied by both coverages. The adsorbate's atoms vibrate harmonically on a rigid slab, with imaginary modes and those under 50 cm⁻¹ raised to that, which understates the entropy of what is loosely bound.", "°C": [200, 300, 400], "forward": {"rev-vdW-DF2_zero_point_change_to_the_top_eV": -0.16, "rev-vdW-DF2_prefactor_over_the_top_at_300_°C_per_s": "1.3e+12", "log10_rate_constant_per_s": {"rev-vdW-DF2": [4.6, 5.9, 6.9], "r²SCAN+rVV10": [3.3, 4.9, 6.0], "optB88-vdW": [4.1, 5.5, 6.5], "RPBE": [3.5, 5.0, 6.1], "range": [1.3, 1.0, 0.9], "range_without_RPBE": [1.3, 1.0, 0.9]}}, "backward": {"rev-vdW-DF2_zero_point_change_to_the_top_eV": -0.1, "rev-vdW-DF2_prefactor_over_the_top_at_300_°C_per_s": "2.0e+12", "log10_rate_constant_per_s": {"rev-vdW-DF2": [4.7, 6.0, 6.9], "r²SCAN+rVV10": [2.5, 4.2, 5.4], "optB88-vdW": [5.0, 6.2, 7.1], "RPBE": [6.0, 7.1, 7.8], "range": [3.5, 2.9, 2.4], "range_without_RPBE": [2.5, 2.0, 1.7]}}}, "in_rev-vdW-DF2": {"apart": {"Me-amd*": "N to 1 Cu (×2)", "O*": "O to 3 Cu", "CH3NC(CH3)NCH2*": "C to 1 Cu; N to 2 Cu; N to 1 Cu", "OH*": "O to 3 Cu"}, "along_the_path": {"before": {"eV_against_the_top_on_the_structures_mesh": -0.91, "parting_C1–H4_Å": 1.1, "forming_H4–O16_Å": 2.64, "bonded": "N to 1 Cu (×2); O to 3 Cu"}, "top": {"eV_against_the_top_on_the_structures_mesh": 0.0, "parting_C1–H4_Å": 1.45, "forming_H4–O16_Å": 1.16, "bonded": "N to 1 Cu (×2); O to 3 Cu"}, "after": {"eV_against_the_top_on_the_structures_mesh": -0.35, "parting_C1–H4_Å": 2.96, "forming_H4–O16_Å": 0.97, "bonded": "N to 1 Cu (×2); O to 3 Cu"}}, "at_the_top": {"bonds_to_the_slab_Å": {"N5–Cu(s)": [2.01], "N11–Cu(s)": [1.99], "O16–Cu(s)": [1.95, 2.0, 2.02]}, "own_bonds_Å": {"C1–N5": 1.38, "N5–C6": 1.36, "C6–C7": 1.51, "C6–N11": 1.33, "N11–C12": 1.46, "H4–O16": 1.16}, "bader_charge_e": -1.08, "bader_charges_e": {"C1": 0.27, "N5": -1.12, "C6": 1.0, "C7": 0.01, "N11": -1.09, "C12": 0.33, "O16": -1.03}, "work_function_eV": {"clean": 5.02, "with_it": 3.77}, "d_band_centre_of_the_bonded_atoms_when_clean_eV": -2.44, "largest_move_of_a_slab_atom_Å": 0.17, "wavenumbers_cm-1": "1192i 44 67 91 130 153 185 210 220 245 285 337 339 378 418 496 514 560 578 620 802 961 1003 1014 1049 1062 1100 1127 1185 1206 1275 1351 1361 1388 1405 1415 1428 1435 1457 1481 2890 2908 2948 2950 2962 3001 3048 3078", "structure_Å": "C1 0.00 0.00 2.79; H2 -0.37 0.97 2.41; H3 0.12 -0.05 3.88; H4 1.29 0.22 2.16; N5 -0.54 -1.09 2.13; C6 -0.80 -2.25 2.78; C7 -0.43 -2.38 4.24; H8 -1.06 -1.73 4.87; H9 -0.52 -3.40 4.60; H10 0.62 -2.06 4.38; N11 -1.40 -3.23 2.12; C12 -1.81 -4.43 2.86; H13 -0.94 -5.05 3.16; H14 -2.40 -4.17 3.76; H15 -2.44 -5.05 2.21; O16 2.01 0.40 1.28; Cu(s) -0.55 -1.01 0.13; Cu(s) -1.76 -3.23 0.16; Cu(s) 2.07 -1.10 0.03; Cu(s) 0.76 1.27 -0.03; Cu(s) 3.40 1.24 0.08"}}, "run_times": ["a search for a fragment's poses with the learned potential PET-MAD (79 atoms): 983 s on 16 vCPUs (Intel Xeon).", "a search for a step's saddles with the learned potential PET-MAD (80 atoms): 2,147 s on 16 vCPUs (Intel Xeon).", "rev-vdW-DF2 search for a saddle and its ends in our DFT code, with the learned potential PET-MAD choosing the steps (80 atoms): 1,002 s on 16 vCPUs (Intel Xeon).", "rev-vdW-DF2 relaxation of a slab in our DFT code (64 atoms): 33 s on 16 vCPUs (AMD EPYC).", "rev-vdW-DF2 single point on a slab in our DFT code, with a search for lower electronic states, 3 runs (64 to 80 atoms): 22 to 474 s each on 16 vCPUs (AMD EPYC).", "r²SCAN+rVV10 single point on a slab in our DFT code, with a search for lower electronic states, 2 runs (64 to 80 atoms): 210 to 423 s each on 16 vCPUs (AMD EPYC).", "optB88-vdW single point on a slab in our DFT code, with a search for lower electronic states, 2 runs (64 to 80 atoms): 73 to 93 s each on 16 vCPUs (Intel Xeon).", "RPBE single point on a slab in our DFT code, with a search for lower electronic states, 2 runs (64 to 80 atoms): 50 to 58 s each on 16 vCPUs (AMD EPYC).", "searches for saddles and their ends with a learned potential, and not DFT (80 atoms): 22 s on one shared H100.", "rev-vdW-DF2 force constants of an adsorbate by finite differences in our DFT code, 3 runs (80 atoms): 734 to 1,041 s each on 16 vCPUs (AMD EPYC, Intel Xeon)."]}